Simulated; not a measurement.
{"formula": "Sr2Co2O5", "space_group": "Cc", "property": "relaxed structure and ground state", "method": {"name": "LAK", "program": "VASP 6.6.1", "in_general": "The crystal is relaxed with density functional theory in VASP, a plane-wave PAW code, using LAK, a meta-GGA functional, with spin. DFT starts from a learned potential's guess (PET-MAD or PET-OMat) where that lies near the starting structure, and from the starting structure too where the guess goes far. A few collinear magnetic orders are tried wherever a moment survives, and the relaxation keeps the starting symmetry unless such an order lowers it. All this is at 0 K, for perfectly ordered crystals, without zero-point energy, spin–orbit coupling, a Hubbard U or long-range dispersion forces. VASP gives the energies, forces and stresses, and our own optimiser moves the atoms and the cell, with the stress corrected for the finite cutoff."}, "caution": "Some of these results are doubtful; see the notes after them.", "structure": {"cell": {"a": 16.836, "b": 5.653, "c": 5.506, "beta": 108.85}, "sites": [["Sr", "4a", 0, 0.2371, 0], ["Sr", "4a", 0.2234, 0.2613, 0.2222], ["Co", "4a", 0.1173, 0.2517, 0.6214], ["Co", "4a", 0.3606, 0.1905, 0.8289], ["O", "4a", 0.1054, 0.4806, 0.3725], ["O", "4a", 0.1185, 0.0153, 0.8535], ["O", "4a", 0.2513, 0.2916, 0.7645], ["O", "4a", 0.3606, 0.1136, 0.4879], ["O", "4a", 0.466, 0.2983, 0.9851]], "relaxed_in": "LAK", "starting_structure": "a measured one from the Crystallography Open Database", "before_relaxation": {"space_group": "Ima2", "cell": {"a": 15.778, "b": 5.574, "c": 5.47}, "sites": [["Sr", "8c", 0.1116, 0.0102, 0], ["Co", "4a", 0, 0, 0.496], ["Co", "4b", 0.25, 0.563, 0.02], ["O", "4b", 0.25, 0.6284, 0.372], ["O", "8c", 0.0055, 0.7456, 0.249], ["O", "8c", 0.1425, 0.0376, 0.504]]}}, "values": {"volume_Å3_per_atom": 13.78, "density_g_per_cm3": 5.0, "formation_energy_eV_per_atom": -2.194, "band_gap_eV": 0.87, "least_direct_gap_eV": 0.88, "magnetic_order": "antiferromagnetic", "net_spin_moment_μB_per_formula_unit": 0.0, "largest_atomic_spin_moment_μB": 2.81}, "measured": ["Measured at an unlisted temperature, in space group Ima2: a = 15.778 Å, b = 5.574 Å and c = 5.470 Å (Solid State Sciences 10, 1924, 2008; COD 1528661). The relaxed volume is 3.1% larger. The relaxed crystal is less symmetric than the measured one: its cell's shape differs by strains of up to 0.5%, and its atoms are displaced by up to 0.15 Å."], "notes_on_the_results": {"notes": ["Relaxed Sr₂Co₂O₅: space group Cc, 18 atoms in the primitive cell, 13.78 Å³ per atom, 5.00 g/cm³", "The crystal began in space group Ima2 with 18 atoms in the primitive cell, and lost some of that symmetry.", "Neighbours: Sr1 and Sr2 have 9 O at 2.45 to 3.22 Å [1 more O at 3.66 to 3.70 Å]. Co1 has 6 O (2 at 1.84 to 1.85, 3 at 2.10 to 2.15 and 1 at 2.43 Å, the nearest two 174° apart) [CoO₆ octahedron, uneven bonds, angles 85 to 95°]. Co2 has 4 O (1 at 1.81, 1 at 1.85 and 2 at 1.93 Å) [CoO₄, with angles of 101, 103, 104 and 139°]. O1 and O2 have 2 Co (1 at 1.84 to 1.85 and 1 at 2.10 to 2.11 Å) (169 to 179° apart) and 4 Sr at 2.62 to 2.70 Å. O3 has 2 Co at 1.85 and 2.15 Å (154° apart) and 4 Sr at 2.57 to 3.16 Å. O4 has 2 Co at 1.93 Å (130° apart) and 2 Sr at 2.45 and 2.47 Å. O5 has 2 Co at 1.81 and 2.43 Å and 4 Sr at 2.54 to 3.22 Å. The shortest Sr–Co distance is 3.21 Å, Co–Co 3.50 Å and Sr–Sr 3.56 Å.", "Formation energy: −2.194 eV per atom, from fcc Sr (space group Fm-3m), ferromagnetic fcc Co (space group Fm-3m; LAK puts this form 66 meV per atom lower than hcp Co) and O₂ molecules.", "Magnetism: antiferromagnetic, with no net moment. Spins are opposed in all of the Co2–Co2 pairs at 3.50 Å and in all of the Co1–Co2 pairs at 3.90 Å. The spins form (001) layers 1.1 to 1.5 Å apart, two up and two down. The pairs that O bridges at over 140° are Co–O–Co at 3.90 to 3.96 Å (154 to 179°), all opposed; and Co–O–Co at 4.11 Å (151°), all parallel. The moments within atomic spheres, whose radii are about 0.4 of each atom's shortest bond and so grow with it, are Co1 ±2.81, Co2 ±2.74, O2 ±0.17, O1 ±0.16, O3 ±0.14, O5 ±0.32 μB.", "This is the lowest state found from 17 collinear starts. On one structure from earlier in the search, far from the final one, rougher runs with fewer k-points give the states these energies in meV per Co, by the share of Co–Co pairs that are opposed: all at 3.50 Å, all at 3.95 Å and all at 4.00 Å, −131; this order (all at 3.50 Å, all at 3.95 Å and half at 4.00 Å), −102; half at 3.50 Å, half at 3.95 Å and all at 4.00 Å, −73; all at 3.50 Å, all at 3.95 Å and none at 4.00 Å, −64; parallel, 0. With each relaxed and with the full k-points, this state lies 122 meV per Co below parallel spins. The order that is lowest in the list ends 40 meV per Co above this one. It seems to lack the change of structure that this one has. So that difference may be no coupling of the spins, and the pattern of the opposed spins is in doubt. The list leaves out further states, from −61 up. In the list, the state at 0 is a metal.", "Parallel spins gain 25 meV per Co by a distortion that changes the crystal's symmetry, to which an opposed order led, and the comparison allows for that.", "Band gap (LAK): 0.87 eV, indirect, from the zone-boundary point k = (0.5, 0.5, 0) to a point near k = (1.19, 0.29, −0.25). The least direct gap is 0.88 eV, at the zone-boundary point k = (0.5, 0.5, 0). Here k is in the reciprocal axes of the conventional cell."], "on_the_method": {"caveats": ["The order that is lowest in the list ends 40 meV per Co above this one. It seems to lack the change of structure that this one has. So that difference may be no coupling of the spins, and the pattern of the opposed spins is in doubt."]}}, "run_times": {"this_calculation": ["VASP, LAK single point, 6 runs (18 atoms, light settings): from 7.7 min (24 k-points, spin-polarised) to 23 min (64 k-points) on 4 vCPUs, summing to 1.8 h.", "VASP, LAK single point, 20 runs (spin-polarised): from 4.8 min (18 atoms, 64 k-points, light settings) to 2.5 h (36 atoms, 32 k-points, light settings) on 16 vCPUs, summing to 8.9 h.", "The learned potential PET-OMat, finite-difference Hessian to precondition DFT's relaxation, 7 runs: from 8 s to 14 s (both of those: 18 atoms) on 4 vCPUs, summing to 77 s.", "VASP, LAK relaxation, 5 runs (spin-polarised): from 33 min (18 atoms, 120 k-points, 4 steps) to 1.7 h (18 atoms, 90 k-points, 8 steps) on 16 vCPUs, summing to 5.4 h.", "VASP, LAK relaxation, 2 runs (18 atoms, 200 k-points, spin-polarised): 26 min (3 steps) and 34 min (4 steps) on 32 vCPUs (AMD EPYC).", "VASP, LAK single point with band energies (18 atoms, 90 k-points, bands at 384 k-points, spin-polarised): 34 min on 32 vCPUs (AMD EPYC).", "Together these used 285 vCPU-hours."]}}